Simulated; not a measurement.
{"material": "amorphous Ge₀.₆Mg₀.₄O₁.₆ on 4H-SiC", "family": "amorphous insulators on GaN and silicon carbide", "design": {"channel": "4H-SiC", "host": "Ge", "guest": "Mg", "share": 0.4, "nitrogen": 0}, "what": "one periodic stack of amorphous Ge₀.₆Mg₀.₄O₁.₆ and 4H-SiC(0001), with two interfaces", "formula": "Mg17C120Ge26H24O81Si120", "method": "Quenched from the melt with the learned potential PET-MAD, and partly relaxed in r²SCAN with the channel's inner planes held. The barriers use this stack's line-up, HSE06 edges for the channel, and dielectric-dependent PBE0 edges for the vibrating glass. The channel is two mirrored halves, whose backs are capped with hydrogen and face each other across a gap.", "check_against_measurements": {"summary": "Barriers for holes were compared with 18 photoemission values from three groups, mostly of simple oxides on GaN. A change of insulator within one group's values was 0.63 eV off, against 1.03 eV for predicting no change, but among the metal oxides alone it was hardly better than predicting no change. Barriers for electrons failed the same check (1.6 eV off, no better than no change), and oxynitrides, the interface's own dipole and the other properties are unchecked.", "properties": {"barrier for holes": {"bar": "missed, with an error in a change of 0.63 eV, where 0.5 was allowed and predicting no change gives 1.03", "least_change_taken_as_resolved": "0.65 eV"}}, "failed": {"barrier for electrons": "an error in a change of 1.63 eV, against a bar of 0.50 and 1.60 for predicting no change"}}, "known_limit": "Against 12 measured cases on GaN and SiC, ten of this method's conduction edges were within about 0.8 eV, as often high as low. MgO's was about 3 eV too low, and that of an oxide of Al and Ti 1.5 eV too high. So a change in the barrier for electrons between insulators was no better than predicting none.", "caveats": ["By our own rule, a cell is partly crystallised if its cations' strongest Bragg peak is over half a perfect crystal's. Glassy ones have 0.15 to 0.4 of it, and some lie between.", "The hybrid's gaps of these glasses can miss those of real films by about 2 eV either way. Silica's is 9.9 eV against a measured 8.9 (Afanas'ev and Stesmans, 2000), and MgO's barriers on GaN are 2.3 eV for holes and 0.1 for electrons, against a measured 1.2 and 2.8 (Supardan and colleagues, 2019)."], "quench_ps": 14.1, "partly_crystallised": false, "strongest_bragg_peak_of_the_cations": 0.257, "barriers_ev": {"electrons": -0.135, "holes": 3.099}, "r2scan_gap_at_one_k_point_ev": 2.365, "largest_force_left_ev_angstrom": 0.047, "structure_from_learned_potential": {"lattice_angstrom": [[9.228, 5.328, 0.0], [-9.228, 5.328, 0.0], [0.0, 0.0, 46.083]], "sites_fractional": [["Si", 0.9961, 0.4975, 0.5933], ["Si", 0.1724, 0.8402, 0.5945], ["Si", 0.0013, 0.006, 0.5956], ["Si", 0.1615, 0.3297, 0.5953], ["Si", 0.3303, 0.6655, 0.5927], ["Si", 0.3369, 0.1723, 0.5965], ["Si", 0.4975, 0.5052, 0.5957], ["Si", 0.6639, 0.833, 0.5944], ["Si", 0.4962, 0.0014, 0.5944], ["Si", 0.6686, 0.3392, 0.5944], ["Si", 0.8417, 0.6712, 0.5961], ["Si", 0.8321, 0.167, 0.5937], ["C", 0.164, 0.6675, 0.581], ["C", 0.3347, 0.0044, 0.5804], ["C", 0.1675, 0.1681, 0.5816], ["C", 0.3289, 0.498, 0.5808], ["C", 0.4986, 0.8343, 0.5808], ["C", 0.5021, 0.34, 0.5818], ["C", 0.6708, 0.669, 0.5823], ["C", 0.8317, 0.9997, 0.5812], ["C", 0.6652, 0.1683, 0.5814], ["C", 0.8344, 0.5041, 0.5807], ["C", 0.0033, 0.8388, 0.5821], ["C", 0.998, 0.3326, 0.5802], ["Si", 0.166, 0.6668, 0.5399], ["Si", 0.3335, 0.001, 0.54], ["Si", 0.167, 0.1668, 0.5406], ["Si", 0.3322, 0.4988, 0.5401], ["Si", 0.4999, 0.8337, 0.5399], ["Si", 0.5002, 0.3346, 0.5407], ["Si", 0.6677, 0.6667, 0.5406], ["Si", 0.8331, 0.9997, 0.5401], ["Si", 0.666, 0.1668, 0.5402], ["Si", 0.8331, 0.501, 0.5399], ["Si", 0.0006, 0.8346, 0.5406], ["Si", 0.9998, 0.3331, 0.5397], ["C", 0.1667, 0.5, 0.5265], ["C", 0.3333, 0.8333, 0.5265], ["C", 0.1667, 1.0, 0.5265], ["C", 0.3333, 0.3333, 0.5265], ["C", 0.5, 0.6667, 0.5265], ["C", 0.5, 0.1667, 0.5265], ["C", 0.6667, 0.5, 0.5265], ["C", 0.8333, 0.8333, 0.5265], ["C", 0.6667, 1.0, 0.5265], ["C", 0.8333, 0.3333, 0.5265], ["C", 0.0, 0.6667, 0.5265], ["C", 0.0, 0.1667, 0.5265], ["Si", 0.1667, 0.5, 0.4854], ["Si", 0.3333, 0.8333, 0.4854], ["Si", 0.1667, 1.0, 0.4854], ["Si", 0.3333, 0.3333, 0.4854], ["Si", 0.5, 0.6667, 0.4854], ["Si", 0.5, 0.1667, 0.4854], ["Si", 0.6667, 0.5, 0.4854], ["Si", 0.8333, 0.8333, 0.4854], ["Si", 0.6667, 1.0, 0.4854], ["Si", 0.8333, 0.3333, 0.4854], ["Si", 0.0, 0.6667, 0.4854], ["Si", 0.0, 0.1667, 0.4854], ["C", 0.1667, 0.6667, 0.4717], ["C", 0.3333, 0.0, 0.4717], ["C", 0.1667, 0.1667, 0.4717], ["C", 0.3333, 0.5, 0.4717], ["C", 0.5, 0.8333, 0.4717], ["C", 0.5, 0.3333, 0.4717], ["C", 0.6667, 0.6667, 0.4717], ["C", 0.8333, 0.0, 0.4717], ["C", 0.6667, 0.1667, 0.4717], ["C", 0.8333, 0.5, 0.4717], ["C", 0.0, 0.8333, 0.4717], ["C", 0.0, 0.3333, 0.4717], ["Si", 0.1667, 0.6667, 0.4308], ["Si", 0.3333, 0.0, 0.4308], ["Si", 0.1667, 0.1667, 0.4308], ["Si", 0.3333, 0.5, 0.4308], ["Si", 0.5, 0.8333, 0.4308], ["Si", 0.5, 0.3333, 0.4308], ["Si", 0.6667, 0.6667, 0.4308], ["Si", 0.8333, 0.0, 0.4308], ["Si", 0.6667, 0.1667, 0.4308], ["Si", 0.8333, 0.5, 0.4308], ["Si", 0.0, 0.8333, 0.4308], ["Si", 0.0, 0.3333, 0.4308], ["C", 1.0, 0.5, 0.4172], ["C", 0.1667, 0.8333, 0.4172], ["C", 0.0, 0.0, 0.4172], ["C", 0.1667, 0.3333, 0.4172], ["C", 0.3333, 0.6667, 0.4172], ["C", 0.3333, 0.1667, 0.4172], ["C", 0.5, 0.5, 0.4172], ["C", 0.6667, 0.8333, 0.4172], ["C", 0.5, 1.0, 0.4172], ["C", 0.6667, 0.3333, 0.4172], ["C", 0.8333, 0.6667, 0.4172], ["C", 0.8333, 0.1667, 0.4172], ["Si", 1.0, 0.5, 0.3761], ["Si", 0.1667, 0.8333, 0.3761], ["Si", 0.0, 0.0, 0.3761], ["Si", 0.1667, 0.3333, 0.3761], ["Si", 0.3333, 0.6667, 0.3761], ["Si", 0.3333, 0.1667, 0.3761], ["Si", 0.5, 0.5, 0.3761], ["Si", 0.6667, 0.8333, 0.3761], ["Si", 0.5, 1.0, 0.3761], ["Si", 0.6667, 0.3333, 0.3761], ["Si", 0.8333, 0.6667, 0.3761], ["Si", 0.8333, 0.1667, 0.3761], ["C", 0.1667, 0.6667, 0.3624], ["C", 0.3333, 0.0, 0.3624], ["C", 0.1667, 0.1667, 0.3624], ["C", 0.3333, 0.5, 0.3624], ["C", 0.5, 0.8333, 0.3624], ["C", 0.5, 0.3333, 0.3624], ["C", 0.6667, 0.6667, 0.3624], ["C", 0.8333, 0.0, 0.3624], ["C", 0.6667, 0.1667, 0.3624], ["C", 0.8333, 0.5, 0.3624], ["C", 0.0, 0.8333, 0.3624], ["C", 0.0, 0.3333, 0.3624], ["H", 0.1667, 0.6667, 0.3392], ["H", 0.3333, 0.0, 0.3392], ["H", 0.1667, 0.1667, 0.3392], ["H", 0.3333, 0.5, 0.3392], ["H", 0.5, 0.8333, 0.3392], ["H", 0.5, 0.3333, 0.3392], ["H", 0.6667, 0.6667, 0.3392], ["H", 0.8333, 0.0, 0.3392], ["H", 0.6667, 0.1667, 0.3392], ["H", 0.8333, 0.5, 0.3392], ["H", 0.0, 0.8333, 0.3392], ["H", 0.0, 0.3333, 0.3392], ["Si", 0.0035, 0.5037, 0.9993], ["Si", 0.1704, 0.8353, 0.0004], ["Si", 0.005, 0.0052, 0.9999], ["Si", 0.1672, 0.3316, 0.0014], ["Si", 0.3316, 0.6707, 0.0014], ["Si", 0.3327, 0.1725, 0.9989], ["Si", 0.5028, 0.5059, 0.9982], ["Si", 0.6686, 0.8339, 0.0006], ["Si", 0.5034, 0.0027, 0.9995], ["Si", 0.6658, 0.3365, 0.9991], ["Si", 0.8415, 0.6738, 0.9994], ["Si", 0.8336, 0.1664, 0.9997], ["C", 0.1663, 0.6686, 0.0149], ["C", 0.3373, 0.0052, 0.0122], ["C", 0.1679, 0.168, 0.0148], ["C", 0.3348, 0.5027, 0.0131], ["C", 0.5019, 0.8357, 0.0138], ["C", 0.5003, 0.3378, 0.0127], ["C", 0.6697, 0.6684, 0.0131], ["C", 0.8354, 0.0011, 0.0135], ["C", 0.6683, 0.17, 0.0131], ["C", 0.8352, 0.502, 0.0125], ["C", 0.0055, 0.8391, 0.0138], ["C", 0.9999, 0.3342, 0.0127], ["Si", 0.1661, 0.6668, 0.0551], ["Si", 0.3342, 0.0012, 0.0541], ["Si", 0.1669, 0.1665, 0.0551], ["Si", 0.334, 0.5004, 0.0545], ["Si", 0.5004, 0.8339, 0.0547], ["Si", 0.4999, 0.3343, 0.054], ["Si", 0.667, 0.6666, 0.0543], ["Si", 0.8338, 0.0001, 0.0546], ["Si", 0.6669, 0.1674, 0.0543], ["Si", 0.8336, 0.5003, 0.054], ["Si", 0.0009, 0.8344, 0.0546], ["Si", 0.9995, 0.3334, 0.0543], ["C", 0.1667, 0.5, 0.0682], ["C", 0.3333, 0.8333, 0.0682], ["C", 0.1667, 1.0, 0.0682], ["C", 0.3333, 0.3333, 0.0682], ["C", 0.5, 0.6667, 0.0682], ["C", 0.5, 0.1667, 0.0682], ["C", 0.6667, 0.5, 0.0682], ["C", 0.8333, 0.8333, 0.0682], ["C", 0.6667, 1.0, 0.0682], ["C", 0.8333, 0.3333, 0.0682], ["C", 0.0, 0.6667, 0.0682], ["C", 0.0, 0.1667, 0.0682], ["Si", 0.1667, 0.5, 0.1093], ["Si", 0.3333, 0.8333, 0.1093], ["Si", 0.1667, 1.0, 0.1093], ["Si", 0.3333, 0.3333, 0.1093], ["Si", 0.5, 0.6667, 0.1093], ["Si", 0.5, 0.1667, 0.1093], ["Si", 0.6667, 0.5, 0.1093], ["Si", 0.8333, 0.8333, 0.1093], ["Si", 0.6667, 1.0, 0.1093], ["Si", 0.8333, 0.3333, 0.1093], ["Si", 0.0, 0.6667, 0.1093], ["Si", 0.0, 0.1667, 0.1093], ["C", 0.1667, 0.6667, 0.123], ["C", 0.3333, 0.0, 0.123], ["C", 0.1667, 0.1667, 0.123], ["C", 0.3333, 0.5, 0.123], ["C", 0.5, 0.8333, 0.123], ["C", 0.5, 0.3333, 0.123], ["C", 0.6667, 0.6667, 0.123], ["C", 0.8333, 0.0, 0.123], ["C", 0.6667, 0.1667, 0.123], ["C", 0.8333, 0.5, 0.123], ["C", 0.0, 0.8333, 0.123], ["C", 0.0, 0.3333, 0.123], ["Si", 0.1667, 0.6667, 0.1639], ["Si", 0.3333, 0.0, 0.1639], ["Si", 0.1667, 0.1667, 0.1639], ["Si", 0.3333, 0.5, 0.1639], ["Si", 0.5, 0.8333, 0.1639], ["Si", 0.5, 0.3333, 0.1639], ["Si", 0.6667, 0.6667, 0.1639], ["Si", 0.8333, 0.0, 0.1639], ["Si", 0.6667, 0.1667, 0.1639], ["Si", 0.8333, 0.5, 0.1639], ["Si", 0.0, 0.8333, 0.1639], ["Si", 0.0, 0.3333, 0.1639], ["C", 1.0, 0.5, 0.1775], ["C", 0.1667, 0.8333, 0.1775], ["C", 0.0, 0.0, 0.1775], ["C", 0.1667, 0.3333, 0.1775], ["C", 0.3333, 0.6667, 0.1775], ["C", 0.3333, 0.1667, 0.1775], ["C", 0.5, 0.5, 0.1775], ["C", 0.6667, 0.8333, 0.1775], ["C", 0.5, 1.0, 0.1775], ["C", 0.6667, 0.3333, 0.1775], ["C", 0.8333, 0.6667, 0.1775], ["C", 0.8333, 0.1667, 0.1775], ["Si", 1.0, 0.5, 0.2186], ["Si", 0.1667, 0.8333, 0.2186], ["Si", 0.0, 0.0, 0.2186], ["Si", 0.1667, 0.3333, 0.2186], ["Si", 0.3333, 0.6667, 0.2186], ["Si", 0.3333, 0.1667, 0.2186], ["Si", 0.5, 0.5, 0.2186], ["Si", 0.6667, 0.8333, 0.2186], ["Si", 0.5, 1.0, 0.2186], ["Si", 0.6667, 0.3333, 0.2186], ["Si", 0.8333, 0.6667, 0.2186], ["Si", 0.8333, 0.1667, 0.2186], ["C", 0.1667, 0.6667, 0.2322], ["C", 0.3333, 0.0, 0.2322], ["C", 0.1667, 0.1667, 0.2322], ["C", 0.3333, 0.5, 0.2322], ["C", 0.5, 0.8333, 0.2322], ["C", 0.5, 0.3333, 0.2322], ["C", 0.6667, 0.6667, 0.2322], ["C", 0.8333, 0.0, 0.2322], ["C", 0.6667, 0.1667, 0.2322], ["C", 0.8333, 0.5, 0.2322], ["C", 0.0, 0.8333, 0.2322], ["C", 0.0, 0.3333, 0.2322], ["H", 0.1667, 0.6667, 0.2555], ["H", 0.3333, 0.0, 0.2555], ["H", 0.1667, 0.1667, 0.2555], ["H", 0.3333, 0.5, 0.2555], ["H", 0.5, 0.8333, 0.2555], ["H", 0.5, 0.3333, 0.2555], ["H", 0.6667, 0.6667, 0.2555], ["H", 0.8333, 0.0, 0.2555], ["H", 0.6667, 0.1667, 0.2555], ["H", 0.8333, 0.5, 0.2555], ["H", 0.0, 0.8333, 0.2555], ["H", 0.0, 0.3333, 0.2555], ["O", 0.8681, 0.6875, 0.6325], ["Ge", 0.3225, 0.8561, 0.6566], ["O", 0.714, 0.2333, 0.9144], ["O", 0.1384, 0.4876, 0.7187], ["O", 0.8228, 0.1473, 0.9639], ["Mg", 0.9213, 0.5736, 0.8941], ["Ge", 0.4821, 0.6692, 0.6523], ["O", 0.0046, 0.4437, 0.8821], ["O", 0.1533, 0.0457, 0.9156], ["O", 0.0217, 0.0195, 0.964], ["Ge", 0.8452, 0.8177, 0.7875], ["Ge", 0.6389, 0.0556, 0.7962], ["Mg", 0.2687, 0.3323, 0.8273], ["O", 0.9128, 0.7191, 0.8612], ["O", 0.2088, 0.9478, 0.8537], ["Ge", 0.5928, 0.8167, 0.7525], ["Ge", 0.3552, 0.0219, 0.7185], ["O", 0.6514, 0.8261, 0.6306], ["Ge", 0.159, 0.6659, 0.9442], ["O", 0.456, 0.795, 0.8493], ["Mg", 0.3133, 0.0908, 0.8884], ["O", 0.8333, 0.0068, 0.6754], ["O", 0.6, 0.6277, 0.8708], ["O", 0.0874, 0.7707, 0.8044], ["O", 0.7867, 0.6393, 0.801], ["O", 0.9832, 0.4851, 0.6291], ["O", 0.1364, 0.318, 0.6307], ["O", 0.1564, 0.6969, 0.6717], ["O", 0.9503, 0.8727, 0.7564], ["O", 0.4231, 0.73, 0.7338], ["Ge", 0.6703, 0.9947, 0.9488], ["O", 0.1727, 0.8239, 0.9649], ["O", 0.3534, 0.1816, 0.6306], ["O", 0.4629, 0.2743, 0.9084], ["O", 0.1725, 0.3217, 0.9658], ["O", 0.778, 0.1477, 0.8603], ["O", 0.5048, 0.5241, 0.9623], ["Mg", 0.0765, 0.7776, 0.7616], ["O", 0.717, 0.2005, 0.7715], ["Ge", 0.566, 0.2761, 0.8282], ["Ge", 0.8361, 0.5041, 0.7915], ["O", 0.6951, 0.365, 0.8556], ["O", 0.9528, 0.927, 0.8179], ["O", 0.9776, 0.3268, 0.6714], ["Ge", 0.9844, 0.6893, 0.6644], ["O", 0.5191, 0.9997, 0.9637], ["Mg", 0.5626, 0.4214, 0.8773], ["O", 0.0968, 0.1979, 0.6882], ["O", 0.656, 0.7607, 0.7837], ["O", 0.6335, 0.3786, 0.7957], ["Ge", 0.9873, 0.1604, 0.6552], ["Ge", 0.0499, 0.8413, 0.8344], ["O", 0.329, 0.5485, 0.6761], ["Ge", 0.1722, 0.1725, 0.9422], ["Mg", 0.3783, 0.9207, 0.8458], ["Mg", 0.6938, 0.6463, 0.9407], ["O", 0.0743, 0.714, 0.9172], ["O", 0.473, 0.0425, 0.8794], ["Ge", 0.4507, 0.6349, 0.8506], ["O", 0.6563, 0.3382, 0.9638], ["Ge", 0.3237, 0.576, 0.7136], ["O", 0.4864, 0.528, 0.6303], ["O", 0.3522, 0.0078, 0.6792], ["Ge", 0.8263, 0.3475, 0.6549], ["Mg", 0.558, 0.5238, 0.7915], ["O", 0.541, 0.0777, 0.7222], ["Ge", 0.8841, 0.0729, 0.8407], ["Mg", 0.8387, 0.4608, 0.7205], ["Mg", 0.878, 0.9027, 0.7167], ["Mg", 0.8787, 0.3532, 0.8492], ["Ge", 0.6011, 0.5687, 0.7091], ["O", 0.3217, 0.1827, 0.9636], ["O", 0.7201, 0.5023, 0.9117], ["O", 0.6827, 0.3454, 0.63], ["Mg", 0.8201, 0.8322, 0.6551], ["O", 0.6201, 0.6659, 0.6763], ["O", 0.9122, 0.5644, 0.757], ["O", 0.4182, 0.28, 0.8444], ["O", 0.8323, 0.165, 0.6296], ["O", 0.3262, 0.6637, 0.6285], ["O", 0.4343, 0.5384, 0.8195], ["Ge", 0.6476, 0.0902, 0.889], ["O", 0.6507, 0.4453, 0.7155], ["O", 0.8672, 0.278, 0.7227], ["O", 0.6808, 0.2004, 0.6725], ["O", 0.8563, 0.6946, 0.9649], ["O", 0.1141, 0.2483, 0.7429], ["O", 0.2878, 0.4808, 0.865], ["O", 0.3586, 0.3431, 0.78], ["O", 0.0567, 0.2186, 0.8404], ["O", 0.3165, 0.6694, 0.9659], ["O", 0.92, 0.4394, 0.8125], ["O", 0.3377, 0.1759, 0.7255], ["Mg", 0.3211, 0.5001, 0.9457], ["O", 0.4694, 0.826, 0.67], ["Ge", 0.2951, 0.2873, 0.7456], ["O", 0.1998, 0.3222, 0.9138], ["Ge", 0.1604, 0.4427, 0.8934], ["O", 0.7394, 0.9815, 0.7363], ["O", 0.6788, 0.7253, 0.7307], ["O", 0.5215, 0.907, 0.7754], ["O", 0.6679, 0.8388, 0.9642], ["O", 0.4875, 0.9991, 0.6304], ["Ge", 0.7077, 0.1301, 0.7368], ["Ge", 0.7884, 0.7699, 0.8774], ["Ge", 0.6245, 0.3238, 0.9267], ["O", 0.4068, 0.4677, 0.7239], ["O", 0.8275, 0.792, 0.9134], ["O", 0.9409, 0.7996, 0.6851], ["O", 0.5281, 0.0934, 0.8198], ["O", 0.6571, 0.9606, 0.9118], ["O", 0.7955, 0.9194, 0.8624], ["Ge", 0.041, 0.2956, 0.7115], ["O", 0.229, 0.8693, 0.7346], ["O", 0.8739, 0.5078, 0.6777], ["Mg", 0.66, 0.0112, 0.6587], ["O", 0.7858, 0.0399, 0.8079], ["Mg", 0.5008, 0.1833, 0.6544], ["Mg", 0.0177, 0.8517, 0.9365], ["Mg", 0.1526, 0.5017, 0.653], ["O", 0.2415, 0.5892, 0.9182], ["O", 0.988, 0.0136, 0.6314], ["O", 0.02, 0.5141, 0.9637], ["O", 0.1857, 0.8472, 0.6301]]}, "structure_after_r2scan": {"lattice_angstrom": [[9.228, 5.328, 0.0], [-9.228, 5.328, 0.0], [0.0, 0.0, 46.083]], "sites_fractional": [["Si", 0.9948, 0.4949, 0.5932], ["Si", 0.1709, 0.8372, 0.5944], ["Si", 0.0003, 0.0031, 0.5951], ["Si", 0.1601, 0.3271, 0.5948], ["Si", 0.3286, 0.6632, 0.5929], ["Si", 0.3357, 0.1692, 0.5967], ["Si", 0.4962, 0.5026, 0.596], ["Si", 0.6626, 0.83, 0.5949], ["Si", 0.4949, 0.9983, 0.5945], ["Si", 0.6663, 0.3352, 0.5944], ["Si", 0.84, 0.6677, 0.5961], ["Si", 0.83, 0.1655, 0.5931], ["C", 0.1628, 0.6651, 0.581], ["C", 0.3335, 0.0019, 0.5805], ["C", 0.1668, 0.1657, 0.5815], ["C", 0.3283, 0.4964, 0.5811], ["C", 0.4975, 0.8316, 0.5811], ["C", 0.5004, 0.3375, 0.582], ["C", 0.6693, 0.6664, 0.5826], ["C", 0.8301, 0.9977, 0.5814], ["C", 0.6631, 0.1655, 0.5811], ["C", 0.8325, 0.5009, 0.5808], ["C", 0.0018, 0.8358, 0.5822], ["C", 0.9969, 0.3306, 0.5799], ["Si", 0.1658, 0.6663, 0.5399], ["Si", 0.3334, 0.0007, 0.5401], ["Si", 0.167, 0.1664, 0.5405], ["Si", 0.3321, 0.4985, 0.5401], ["Si", 0.4997, 0.8333, 0.54], ["Si", 0.5, 0.3344, 0.5407], ["Si", 0.6676, 0.6662, 0.5407], ["Si", 0.8326, 0.9993, 0.5402], ["Si", 0.6655, 0.1662, 0.54], ["Si", 0.8328, 0.5005, 0.5399], ["Si", 0.0005, 0.8341, 0.5405], ["Si", 0.9996, 0.3328, 0.5396], ["C", 0.1667, 0.5, 0.5265], ["C", 0.3333, 0.8333, 0.5265], ["C", 0.1667, 1.0, 0.5265], ["C", 0.3333, 0.3333, 0.5265], ["C", 0.5, 0.6667, 0.5265], ["C", 0.5, 0.1667, 0.5265], ["C", 0.6667, 0.5, 0.5265], ["C", 0.8333, 0.8333, 0.5265], ["C", 0.6667, 1.0, 0.5265], ["C", 0.8333, 0.3333, 0.5265], ["C", 0.0, 0.6667, 0.5265], ["C", 0.0, 0.1667, 0.5265], ["Si", 0.1667, 0.5, 0.4854], ["Si", 0.3333, 0.8333, 0.4854], ["Si", 0.1667, 1.0, 0.4854], ["Si", 0.3333, 0.3333, 0.4854], ["Si", 0.5, 0.6667, 0.4854], ["Si", 0.5, 0.1667, 0.4854], ["Si", 0.6667, 0.5, 0.4854], ["Si", 0.8333, 0.8333, 0.4854], ["Si", 0.6667, 1.0, 0.4854], ["Si", 0.8333, 0.3333, 0.4854], ["Si", 0.0, 0.6667, 0.4854], ["Si", 0.0, 0.1667, 0.4854], ["C", 0.1667, 0.6667, 0.4717], ["C", 0.3333, 0.0, 0.4717], ["C", 0.1667, 0.1667, 0.4717], ["C", 0.3333, 0.5, 0.4717], ["C", 0.5, 0.8333, 0.4717], ["C", 0.5, 0.3333, 0.4717], ["C", 0.6667, 0.6667, 0.4717], ["C", 0.8333, 0.0, 0.4717], ["C", 0.6667, 0.1667, 0.4717], ["C", 0.8333, 0.5, 0.4717], ["C", 0.0, 0.8333, 0.4717], ["C", 0.0, 0.3333, 0.4717], ["Si", 0.1667, 0.6667, 0.4308], ["Si", 0.3333, 0.0, 0.4308], ["Si", 0.1667, 0.1667, 0.4308], ["Si", 0.3333, 0.5, 0.4308], ["Si", 0.5, 0.8333, 0.4308], ["Si", 0.5, 0.3333, 0.4308], ["Si", 0.6667, 0.6667, 0.4308], ["Si", 0.8333, 0.0, 0.4308], ["Si", 0.6667, 0.1667, 0.4308], ["Si", 0.8333, 0.5, 0.4308], ["Si", 0.0, 0.8333, 0.4308], ["Si", 0.0, 0.3333, 0.4308], ["C", 1.0, 0.5, 0.4172], ["C", 0.1667, 0.8333, 0.4172], ["C", 0.0, 0.0, 0.4172], ["C", 0.1667, 0.3333, 0.4172], ["C", 0.3333, 0.6667, 0.4172], ["C", 0.3333, 0.1667, 0.4172], ["C", 0.5, 0.5, 0.4172], ["C", 0.6667, 0.8333, 0.4172], ["C", 0.5, 1.0, 0.4172], ["C", 0.6667, 0.3333, 0.4172], ["C", 0.8333, 0.6667, 0.4172], ["C", 0.8333, 0.1667, 0.4172], ["Si", 1.0, 0.5, 0.3761], ["Si", 0.1667, 0.8333, 0.3761], ["Si", 0.0, 0.0, 0.3761], ["Si", 0.1667, 0.3333, 0.3761], ["Si", 0.3333, 0.6667, 0.3761], ["Si", 0.3333, 0.1667, 0.3761], ["Si", 0.5, 0.5, 0.3761], ["Si", 0.6667, 0.8333, 0.3761], ["Si", 0.5, 1.0, 0.3761], ["Si", 0.6667, 0.3333, 0.3761], ["Si", 0.8333, 0.6667, 0.3761], ["Si", 0.8333, 0.1667, 0.3761], ["C", 0.1667, 0.6667, 0.3624], ["C", 0.3333, 0.0, 0.3624], ["C", 0.1667, 0.1667, 0.3624], ["C", 0.3333, 0.5, 0.3624], ["C", 0.5, 0.8333, 0.3624], ["C", 0.5, 0.3333, 0.3624], ["C", 0.6667, 0.6667, 0.3624], ["C", 0.8333, 0.0, 0.3624], ["C", 0.6667, 0.1667, 0.3624], ["C", 0.8333, 0.5, 0.3624], ["C", 0.0, 0.8333, 0.3624], ["C", 0.0, 0.3333, 0.3624], ["H", 0.1667, 0.6667, 0.3392], ["H", 0.3333, 0.0, 0.3392], ["H", 0.1667, 0.1667, 0.3392], ["H", 0.3333, 0.5, 0.3392], ["H", 0.5, 0.8333, 0.3392], ["H", 0.5, 0.3333, 0.3392], ["H", 0.6667, 0.6667, 0.3392], ["H", 0.8333, 0.0, 0.3392], ["H", 0.6667, 0.1667, 0.3392], ["H", 0.8333, 0.5, 0.3392], ["H", 0.0, 0.8333, 0.3392], ["H", 0.0, 0.3333, 0.3392], ["Si", 0.0025, 0.5004, 0.9996], ["Si", 0.1692, 0.8321, 0.0006], ["Si", 0.0037, 0.002, 0.0001], ["Si", 0.1661, 0.3283, 0.0012], ["Si", 0.3314, 0.6684, 0.0016], ["Si", 0.3319, 0.169, 0.999], ["Si", 0.5027, 0.5029, 0.9985], ["Si", 0.6681, 0.8313, 0.001], ["Si", 0.5025, 1.0, 0.9996], ["Si", 0.6649, 0.3327, 0.9992], ["Si", 0.8401, 0.6704, 0.9997], ["Si", 0.833, 0.1637, 0.9999], ["C", 0.1659, 0.6661, 0.0149], ["C", 0.3362, 0.0023, 0.0122], ["C", 0.1673, 0.1654, 0.0148], ["C", 0.3341, 0.5003, 0.013], ["C", 0.501, 0.8333, 0.0139], ["C", 0.4999, 0.3347, 0.0126], ["C", 0.6691, 0.6659, 0.0133], ["C", 0.8351, 0.999, 0.0137], ["C", 0.6677, 0.1675, 0.0132], ["C", 0.834, 0.4989, 0.0126], ["C", 0.0043, 0.8361, 0.0138], ["C", 0.9995, 0.3316, 0.0128], ["Si", 0.1661, 0.6664, 0.0551], ["Si", 0.334, 0.0007, 0.0541], ["Si", 0.1667, 0.166, 0.055], ["Si", 0.3338, 0.4999, 0.0544], ["Si", 0.5001, 0.8334, 0.0548], ["Si", 0.4998, 0.3337, 0.054], ["Si", 0.6669, 0.6662, 0.0544], ["Si", 0.8339, 0.9998, 0.0546], ["Si", 0.6668, 0.167, 0.0543], ["Si", 0.8333, 0.4996, 0.0541], ["Si", 0.0008, 0.834, 0.0546], ["Si", 0.9994, 0.3328, 0.0543], ["C", 0.1667, 0.5, 0.0682], ["C", 0.3333, 0.8333, 0.0682], ["C", 0.1667, 1.0, 0.0682], ["C", 0.3333, 0.3333, 0.0682], ["C", 0.5, 0.6667, 0.0682], ["C", 0.5, 0.1667, 0.0682], ["C", 0.6667, 0.5, 0.0682], ["C", 0.8333, 0.8333, 0.0682], ["C", 0.6667, 1.0, 0.0682], ["C", 0.8333, 0.3333, 0.0682], ["C", 0.0, 0.6667, 0.0682], ["C", 0.0, 0.1667, 0.0682], ["Si", 0.1667, 0.5, 0.1093], ["Si", 0.3333, 0.8333, 0.1093], ["Si", 0.1667, 1.0, 0.1093], ["Si", 0.3333, 0.3333, 0.1093], ["Si", 0.5, 0.6667, 0.1093], ["Si", 0.5, 0.1667, 0.1093], ["Si", 0.6667, 0.5, 0.1093], ["Si", 0.8333, 0.8333, 0.1093], ["Si", 0.6667, 1.0, 0.1093], ["Si", 0.8333, 0.3333, 0.1093], ["Si", 0.0, 0.6667, 0.1093], ["Si", 0.0, 0.1667, 0.1093], ["C", 0.1667, 0.6667, 0.123], ["C", 0.3333, 0.0, 0.123], ["C", 0.1667, 0.1667, 0.123], ["C", 0.3333, 0.5, 0.123], ["C", 0.5, 0.8333, 0.123], ["C", 0.5, 0.3333, 0.123], ["C", 0.6667, 0.6667, 0.123], ["C", 0.8333, 0.0, 0.123], ["C", 0.6667, 0.1667, 0.123], ["C", 0.8333, 0.5, 0.123], ["C", 0.0, 0.8333, 0.123], ["C", 0.0, 0.3333, 0.123], ["Si", 0.1667, 0.6667, 0.1639], ["Si", 0.3333, 0.0, 0.1639], ["Si", 0.1667, 0.1667, 0.1639], ["Si", 0.3333, 0.5, 0.1639], ["Si", 0.5, 0.8333, 0.1639], ["Si", 0.5, 0.3333, 0.1639], ["Si", 0.6667, 0.6667, 0.1639], ["Si", 0.8333, 0.0, 0.1639], ["Si", 0.6667, 0.1667, 0.1639], ["Si", 0.8333, 0.5, 0.1639], ["Si", 0.0, 0.8333, 0.1639], ["Si", 0.0, 0.3333, 0.1639], ["C", 1.0, 0.5, 0.1775], ["C", 0.1667, 0.8333, 0.1775], ["C", 0.0, 0.0, 0.1775], ["C", 0.1667, 0.3333, 0.1775], ["C", 0.3333, 0.6667, 0.1775], ["C", 0.3333, 0.1667, 0.1775], ["C", 0.5, 0.5, 0.1775], ["C", 0.6667, 0.8333, 0.1775], ["C", 0.5, 1.0, 0.1775], ["C", 0.6667, 0.3333, 0.1775], ["C", 0.8333, 0.6667, 0.1775], ["C", 0.8333, 0.1667, 0.1775], ["Si", 1.0, 0.5, 0.2186], ["Si", 0.1667, 0.8333, 0.2186], ["Si", 0.0, 0.0, 0.2186], ["Si", 0.1667, 0.3333, 0.2186], ["Si", 0.3333, 0.6667, 0.2186], ["Si", 0.3333, 0.1667, 0.2186], ["Si", 0.5, 0.5, 0.2186], ["Si", 0.6667, 0.8333, 0.2186], ["Si", 0.5, 1.0, 0.2186], ["Si", 0.6667, 0.3333, 0.2186], ["Si", 0.8333, 0.6667, 0.2186], ["Si", 0.8333, 0.1667, 0.2186], ["C", 0.1667, 0.6667, 0.2322], ["C", 0.3333, 0.0, 0.2322], ["C", 0.1667, 0.1667, 0.2322], ["C", 0.3333, 0.5, 0.2322], ["C", 0.5, 0.8333, 0.2322], ["C", 0.5, 0.3333, 0.2322], ["C", 0.6667, 0.6667, 0.2322], ["C", 0.8333, 0.0, 0.2322], ["C", 0.6667, 0.1667, 0.2322], ["C", 0.8333, 0.5, 0.2322], ["C", 0.0, 0.8333, 0.2322], ["C", 0.0, 0.3333, 0.2322], ["H", 0.1667, 0.6667, 0.2555], ["H", 0.3333, 0.0, 0.2555], ["H", 0.1667, 0.1667, 0.2555], ["H", 0.3333, 0.5, 0.2555], ["H", 0.5, 0.8333, 0.2555], ["H", 0.5, 0.3333, 0.2555], ["H", 0.6667, 0.6667, 0.2555], ["H", 0.8333, 0.0, 0.2555], ["H", 0.6667, 0.1667, 0.2555], ["H", 0.8333, 0.5, 0.2555], ["H", 0.0, 0.8333, 0.2555], ["H", 0.0, 0.3333, 0.2555], ["O", 0.8655, 0.6817, 0.6327], ["Ge", 0.3179, 0.8417, 0.6554], ["O", 0.7059, 0.21, 0.9148], ["O", 0.1264, 0.4492, 0.7213], ["O", 0.8217, 0.1434, 0.9641], ["Mg", 0.921, 0.557, 0.8958], ["Ge", 0.4789, 0.6621, 0.6531], ["O", 0.9996, 0.426, 0.8819], ["O", 0.1514, 0.0316, 0.9161], ["O", 0.0201, 0.0131, 0.964], ["Ge", 0.836, 0.7666, 0.7885], ["Ge", 0.6284, 0.0154, 0.7964], ["Mg", 0.2586, 0.293, 0.8246], ["O", 0.9039, 0.6831, 0.8612], ["O", 0.1991, 0.9064, 0.8535], ["Ge", 0.5806, 0.7686, 0.7544], ["Ge", 0.3476, 0.9831, 0.7184], ["O", 0.6504, 0.8204, 0.6313], ["Ge", 0.1602, 0.6596, 0.9448], ["O", 0.4572, 0.7666, 0.8474], ["Mg", 0.3044, 0.0637, 0.8879], ["O", 0.8335, 0.0077, 0.6742], ["O", 0.5949, 0.5996, 0.8706], ["O", 0.0776, 0.721, 0.8044], ["O", 0.7708, 0.5854, 0.8003], ["O", 0.9808, 0.479, 0.629], ["O", 0.1341, 0.314, 0.6302], ["O", 0.1494, 0.6845, 0.6712], ["O", 0.9398, 0.8182, 0.7573], ["O", 0.411, 0.6843, 0.7363], ["Ge", 0.6695, 0.9893, 0.9494], ["O", 0.1699, 0.8175, 0.9651], ["O", 0.3514, 0.1759, 0.6309], ["O", 0.4575, 0.2488, 0.9078], ["O", 0.1721, 0.3156, 0.9657], ["O", 0.7763, 0.126, 0.8615], ["O", 0.5051, 0.5179, 0.9625], ["Mg", 0.0651, 0.7225, 0.761], ["O", 0.7001, 0.152, 0.7699], ["Ge", 0.5486, 0.2334, 0.8275], ["Ge", 0.8108, 0.4456, 0.7888], ["O", 0.6792, 0.3291, 0.8543], ["O", 0.9433, 0.8787, 0.8176], ["O", 0.9747, 0.316, 0.6715], ["Ge", 0.9754, 0.6722, 0.6642], ["O", 0.5185, 0.9967, 0.9637], ["Mg", 0.5561, 0.392, 0.8762], ["O", 0.107, 0.1929, 0.6852], ["O", 0.6516, 0.7256, 0.7863], ["O", 0.6082, 0.3267, 0.7938], ["Ge", 0.989, 0.1561, 0.6541], ["Ge", 0.0429, 0.7984, 0.8336], ["O", 0.3209, 0.5363, 0.6764], ["Ge", 0.1702, 0.1616, 0.9423], ["Mg", 0.3713, 0.8849, 0.8465], ["Mg", 0.6923, 0.6201, 0.94], ["O", 0.076, 0.7044, 0.9172], ["O", 0.4654, 0.0131, 0.8794], ["Ge", 0.4451, 0.6036, 0.8499], ["O", 0.6551, 0.3326, 0.9637], ["Ge", 0.3092, 0.5392, 0.714], ["O", 0.4852, 0.5241, 0.6309], ["O", 0.3443, 0.9889, 0.6795], ["Ge", 0.8228, 0.3327, 0.6533], ["Mg", 0.5445, 0.4825, 0.7904], ["O", 0.5315, 0.0248, 0.7206], ["Ge", 0.876, 0.049, 0.8416], ["Mg", 0.8037, 0.4021, 0.7164], ["Mg", 0.8593, 0.8404, 0.7203], ["Mg", 0.8682, 0.3313, 0.8497], ["Ge", 0.5796, 0.5282, 0.7073], ["O", 0.3211, 0.1769, 0.9636], ["O", 0.7154, 0.4774, 0.911], ["O", 0.6793, 0.3359, 0.63], ["Mg", 0.8244, 0.833, 0.6552], ["O", 0.6099, 0.6566, 0.6793], ["O", 0.882, 0.5064, 0.7541], ["O", 0.4003, 0.2345, 0.8439], ["O", 0.8287, 0.1668, 0.6293], ["O", 0.3224, 0.6597, 0.629], ["O", 0.4301, 0.4973, 0.8206], ["Ge", 0.641, 0.067, 0.8893], ["O", 0.621, 0.396, 0.7079], ["O", 0.8547, 0.2301, 0.7224], ["O", 0.6784, 0.1941, 0.6736], ["O", 0.854, 0.6866, 0.9651], ["O", 0.0961, 0.1958, 0.741], ["O", 0.281, 0.4612, 0.8654], ["O", 0.3396, 0.3111, 0.7792], ["O", 0.0527, 0.1828, 0.84], ["O", 0.317, 0.666, 0.9658], ["O", 0.8949, 0.3831, 0.8104], ["O", 0.341, 0.138, 0.7301], ["Mg", 0.3213, 0.4942, 0.9465], ["O", 0.4657, 0.8159, 0.6703], ["Ge", 0.2795, 0.2467, 0.7447], ["O", 0.1925, 0.3037, 0.9136], ["Ge", 0.1562, 0.4268, 0.8939], ["O", 0.7268, 0.9273, 0.7364], ["O", 0.6574, 0.6595, 0.735], ["O", 0.5117, 0.8614, 0.777], ["O", 0.6672, 0.8357, 0.965], ["O", 0.4856, 0.9921, 0.6307], ["Ge", 0.6976, 0.0785, 0.7358], ["Ge", 0.7836, 0.7413, 0.8767], ["Ge", 0.617, 0.3012, 0.927], ["O", 0.3853, 0.4219, 0.7216], ["O", 0.8245, 0.7661, 0.9126], ["O", 0.9305, 0.7807, 0.6856], ["O", 0.5177, 0.0532, 0.8199], ["O", 0.6536, 0.9428, 0.9128], ["O", 0.7919, 0.8927, 0.8624], ["Ge", 0.0312, 0.2612, 0.7108], ["O", 0.2209, 0.83, 0.7347], ["O", 0.8681, 0.4915, 0.6771], ["Mg", 0.6553, 0.0039, 0.6588], ["O", 0.7801, 0.012, 0.8088], ["Mg", 0.4957, 0.1758, 0.6556], ["Mg", 0.0149, 0.8404, 0.9371], ["Mg", 0.1469, 0.4924, 0.6529], ["O", 0.236, 0.5732, 0.9185], ["O", 0.9881, 0.0092, 0.631], ["O", 0.0196, 0.5088, 0.9641], ["O", 0.1842, 0.8411, 0.6299]]}, "definitions": "The barrier for holes is the channel's valence edge less the insulator's, and that for electrons is the insulator's conduction edge less the channel's. By our own rule, the glass's valence edge passes over one filled level for every 20 anions, which in oxides usually puts it 0.2 to 0.7 eV under the highest, and with nitrogen can put it further. Its conduction edge passes over up to as many empty levels that are spread over fewer than ten atoms.", "run_times": ["r²SCAN and HSE06 on the channel's crystal (8 atoms): 8 s on 16 vCPUs (Intel Xeon).", "melt, quench and vibrations of the glass with PET-MAD, 6 runs (117 atoms): 1,031 to 1,097 s each on 4 vCPUs (Intel Xeon).", "r²SCAN relaxation of the glass in the DFT code, 6 runs (117 atoms): 153 to 381 s each on 16 vCPUs (AMD EPYC, Intel Xeon).", "levels of the glass in the DFT code, once with HSE06 and twice with dielectric-dependent PBE0, 6 runs (117 atoms): 289 to 491 s each on 16 vCPUs (AMD EPYC).", "melt and quench of the insulator on the channel with PET-MAD, 10 runs (292 atoms): 1,388 to 2,058 s each on 16 vCPUs (AMD EPYC).", "r²SCAN relaxation of the stack in the DFT code, 10 runs (388 atoms): 175 to 1,020 s each on 16 vCPUs (AMD EPYC, Intel Xeon)."]}